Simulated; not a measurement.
{"formula": "RbYbP4O12", "space_group": "P2_1/c", "property": "magnetic ground state among collinear orders", "method": {"name": "r²SCAN", "program": "dft", "known_error": "On compounds of Ce, Yb and the actinides in our tests, it told rightly whether a magnet has a net moment or is an antiferromagnet in 29 of 41, and gave moments to 30 of 43 that have no magnetic order. Its competing phases and elements may have used any of our builds. Put on one zero, their energies agreed within 0.13 meV per atom in nine of ten, but about one magnetic run in fifty ended in another state."}, "notes": ["The moments are spins alone, and a site's is that within a sphere whose radius is about 0.4 of its atom's shortest bond.", "The values with spin–orbit coupling rest on a further run, with no atom moved and the spins started along c. All the others leave it out.", "r²SCAN binds trivalent Yb too weakly, by about 0.6 eV for each Yb atom beyond its usual error, and divalent YbCl₂ by 0.4, in our tests against measurement. It also puts Yb's filled 4f levels too high, which narrows the gap of a compound of divalent Yb or closes it.", "This is the lowest state found from 12 collinear starts.", "Beside the open 4f shell of trivalent Ce, Eu or Yb, the gap in r²SCAN usually opens at the 4f levels, and was 4 to 8 times too narrow in our tests on five oxides.", "With spin–orbit coupling a gap in r²SCAN is usually too narrow, so it needn't be nearer the real one than the gap without."], "caution": "Some of these results are doubtful; see the notes after them.", "structure": {"cell": {"a": 10.23, "b": 8.811, "c": 12.694, "beta": 124.17}, "sites": [["Rb", "4e", 0.2344, 0.0619, 0.0434], ["Yb", "4e", 0.3159, 0.727, 0.8169], ["P", "4e", 0.0246, 0.0244, 0.2791], ["P", "4e", 0.1988, 0.6123, 0.024], ["P", "4e", 0.3261, 0.1712, 0.3679], ["P", "4e", 0.3892, 0.0919, 0.7419], ["O", "4e", 0.0369, 0.5511, 0.9001], ["O", "4e", 0.0725, 0.5859, 0.7173], ["O", "4e", 0.1347, 0.5938, 0.3022], ["O", "4e", 0.155, 0.157, 0.3447], ["O", "4e", 0.1638, 0.7147, 0.0986], ["O", "4e", 0.2676, 0.0472, 0.5962], ["O", "4e", 0.2798, 0.2101, 0.7554], ["O", "4e", 0.2988, 0.671, 0.9822], ["O", "4e", 0.3709, 0.0265, 0.3358], ["O", "4e", 0.4237, 0.5425, 0.3246], ["O", "4e", 0.4303, 0.2442, 0.4942], ["O", "4e", 0.4759, 0.6768, 0.7433]], "relaxed_in": "r²SCAN", "starting_structure": "a measured one from the Crystallography Open Database"}, "values": {"magnetic_order": "ferromagnetic", "kind_of_order_is_decided_in_this_method": false, "net_moment_μB_per_formula_unit": 1.0, "magnetisation_T": 0.049, "site_moments_μB": {"Yb": 0.97}, "with_spin_orbit": {"sizes_of_spin_moments_μB": {"Yb": 0.89}, "net_spin_moment_μB_per_formula_unit": 0.92}, "without_it_on_the_same_k_points": {"sizes_of_spin_moments_μB": {"Yb": 0.97}, "net_spin_moment_μB_per_formula_unit": 1.0}}, "ground_state": {"method": "r²SCAN", "program": "dft", "energy_above_hull_meV_per_atom": 0}, "notes_on_the_results": {"notes": ["The lowest orders that were compared lie within 1 meV per magnetic atom of each other, so in this method the crystal would order only below about 10 K, if at all, unless other pairs of spins couple more strongly.", "The magnetic order is undecided, since the lowest states are too close to rank with confidence. One of them has opposed spins and no net moment, and the values are for another.", "The ground state's band edges weren't searched for again with spin–orbit coupling, so its gap with that may be too wide."]}}